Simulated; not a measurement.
{"formula": "Ba2SnTe3", "space_group": "P-3m1", "property": "lattice thermal conductivity", "of": {"temperature_K": 300}, "method": {"name": "the phonons' Boltzmann equation with three-phonon, four-phonon and isotope scattering, and wave-like tunnelling between branches, on forces from r²SCAN+rVV10", "program": "The DFT code, phono3py 4.13 and FourPhonon 1.3, with our own scripts for the force constants", "known_error": "In our tests near 300 K, some in PBEsol, crystals that were too anharmonic for this method or had imaginary modes came out at 0.3 to 4 times the measured value."}, "notes": ["The crystal is taken as perfectly ordered, and any mixing of its elements on one kind of site, as in a solid solution, would usually lower the conductivity, and greatly if their masses differ widely.", "An element's sites are numbered in the order in which the structure lists them.", "Wavevectors q are in the reciprocal axes of the conventional cell.", "The values leave out spin–orbit coupling.", "The remaining notes are on the crystal's structure and ground state.", "The gap in r²SCAN+rVV10 is typically 20 to 30% too narrow, by our tests.", "With spin–orbit coupling a gap in r²SCAN+rVV10 is usually too narrow, so it needn't be nearer the real one than the gap without."], "caution": "Some of these results are doubtful; see the notes after them.", "structure": {"cell": {"a": 4.808, "c": 11.817}, "sites": [["Ba", "2d", "1/3", "2/3", 0.3235], ["Sn", "1a", 0, 0, 0], ["Te", "1b", 0, 0, 0.5], ["Te", "2d", "1/3", "2/3", 0.8535]], "relaxed_in": "r²SCAN+rVV10", "starting_structure": "a calculated one from the Open Quantum Materials Database"}, "values": {"conductivity_W_per_m_K": null}, "ground_state": {"method": "r²SCAN+rVV10", "program": "dft", "energy_above_hull_meV_per_atom": 55, "magnetic_order": "none"}, "notes_on_the_results": {"notes": ["The conductivity isn't settled, since at 300 K the calculated widths of its phonons are on average 15.7% of their frequencies, counting none as over 100%, and we trust this perturbation theory only up to 8%. Without four-phonon scattering, whose calculated rates are unsure once they are so high, the mean width would be 8.3%. The fitted force constants give no imaginary phonon.", "The solution itself came to 0.72 W/(m K), as a mean over directions. That and the figures below may be far off, and count as no values. In our tests, crystals that were too anharmonic mostly came out at 0.4 to 0.9 times their measured conductivities, but CuI at 4 times. The force constants were fitted to the forces in 124 randomly displaced supercells, with Born charges found by perturbation theory with r²SCAN.", "By direction, the solution came to 0.68 W/(m K) in the plane of a and b, and 0.79 along c.", "The heat capacity is 1.04 MJ/(m³ K). In displacements as large as classical thermal motion's, the cubic forces are 23% of the harmonic ones. The strongest bonds set that figure, which says little of a loosely held atom. Over all the modes, most of which carry little heat, the phonons' widths are on average 15.7% of their frequencies, and would be 8.3% without four-phonon scattering. Four-phonon collisions make 27% of the scattering of those that carry the heat.", "Half of the heat is carried by phonons below 41 cm⁻¹, and nine tenths below 100, in a spectrum that reaches 143. Half is carried by free paths of over 2.6 nm, in modes that hold 3.3% of the heat capacity. Half is carried by phonons that are faster than 1.6 km/s, and half by those that live longer than 1.7 ps. These medians follow whichever modes still carry the heat, so more scattering can raise them.", "By frequency, in steps of 20 cm⁻¹ from zero, the shares of the heat are 31, 18, 20, 10, 11 and 8%, with 2% above 120. By branch, counted from the lowest at each wavevector, the first 6 carry 18, 17, 17, 6, 7 and 4%, and the other 12 together 31%.", "These are the 8 modes with the largest shares of the heat on this mesh of 2,023 wavevectors, each with its number of equivalent wavevectors, its frequency, speed and lifetime, and their joint share: branch 2 at q = (1/17, 0, 0), ×6, 10 cm⁻¹, 2.6 km/s, 27 ps, 4.0%; branch 3 at q = (1/17, 0, 0), ×6, 16 cm⁻¹, 3.8 km/s, 9.1 ps, 2.8%; branch 1 at q = (1/17, 0, 0), ×6, 9 cm⁻¹, 2.4 km/s, 21 ps, 2.5%; branch 2 at q = (1/17, 0, 1/7), ×6, 9 cm⁻¹, 1.6 km/s, 53 ps, 2.4%; branch 3 at q = (0, 0, 1/7), ×2, 13 cm⁻¹, 3.1 km/s, 36 ps, 2.3%; branch 1 at q = (0, 1/17, 1/7), ×6, 10 cm⁻¹, 2.4 km/s, 22 ps, 2.3%; branch 1 at q = (1/17, 1/17, 1/7), ×12, 15 cm⁻¹, 2.4 km/s, 12 ps, 2.1%; branch 1 at q = (1/17, 0, 1/7), ×6, 9 cm⁻¹, 1.4 km/s, 52 ps, 1.8%. The modes nearest Γ also stand for the longer waves that the mesh misses, so their shares, and those of the lowest frequencies, depend on the mesh. The four-phonon rates are sampled at random, so the lifetime and share of a mode that is scattered mostly that way can be far off.", "It would be 35% higher without four-phonon scattering, the same with one isotope of each element, and the same by relaxation times, which treat every collision as resisting the flow. Tunnelling between modes gives 36% of it, or 0.26 W/(m K), which is left out of the shares of the heat above. Our own correction for the longest sound waves, which phono3py's mesh samples poorly, gives 6% of the conductivity. In grains of 100 nm, whose walls scatter every phonon, it is 0.66 W/(m K), or 92% as much. That includes 0.26 W/(m K) of tunnelling, which was calculated again with the walls' scattering added to the modes' widths. Of the heat in those grains, tunnelling aside, half is carried below 46 cm⁻¹ and nine tenths below 104, and the lowest three branches carry 46%. With tunnelling, the conductivity within such a grain is 0.64 W/(m K) along a, 0.64 along b and 0.69 along c. Tunnelling isn't calculated again for the mean values without four-phonon scattering and with one isotope of each element, but is held at 0.26 W/(m K).", "By the fitted force constants, the lowest optical mode at Γ is 33 cm⁻¹, moving the atoms mostly perpendicular to c, with 80% of its kinetic energy on Sn and 11% on Ba; and the lowest mode of the waves that double the cell, at M, is 25 cm⁻¹, with 46% of its kinetic energy on Te (34% on Te2 and 12% on Te1), 30% on Sn and 24% on Ba. Under 40 cm⁻¹ the fit can be off by tens of cm⁻¹, and can hide a weak instability. A mode can be low because its atoms are heavy, so these shares needn't show which atom is held most loosely.", "At 300 K its phonons are strongly damped. Heat then also shifts their frequencies, which is left out, and can change the value by a third or more.", "A separate calculation of its harmonic spectrum, by frozen waves, found no imaginary mode at its own wavevectors."]}, "run_times": {"this_property": ["Drawing of randomly displaced supercells: 1 s on 4 vCPUs (AMD EPYC).", "r²SCAN+rVV10 single point, 124 runs: from 6 s (24 atoms, 8 k-points) to 32 s (30 atoms, 20 k-points) on 16 vCPUs, summing to 30 min.", "r²SCAN+rVV10 single point, 4 runs (18 atoms, 2×2×2 k-mesh): 22 to 28 s each on 4 vCPUs (Intel Xeon), summing to 1.8 min.", "r²SCAN DFPT permittivity and Born charges with their ground state (6 atoms, 72 k-points, further k-points of its own for the field's response): 51 s on 4 vCPUs (Intel Xeon).", "phono3py and FourPhonon, phonon Boltzmann transport with three-phonon scattering and randomly sampled four-phonon processes, after a fit of force constants to given forces (6 atoms, 2,023 three-phonon q-points): 2.5 min on 16 vCPUs (Intel Xeon).", "Together these used 8.8 vCPU-hours."]}}